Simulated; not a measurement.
{"formula": "BaRuN3", "space_group": "Cmcm", "property": "Mössbauer parameters", "of": {"nucleus": "99Ru"}, "method": {"name": "r²SCAN", "program": "dft", "known_error": "In our tests its isomer shifts missed 11 measured ones by 0.06 mm/s on average, of a range of 1.9."}, "notes": ["The parameters are for atoms at rest. Velocities are for the γ ray of 89.4 keV. The coupling is eQVzz, for the excited level's tabulated quadrupole moment Q of +231 mb (Stone, IAEA, INDC(NDS)-0833, 2021).", "The isomer shift is against Ru metal, from the density at the nucleus by a straight line that is fitted to the measured shifts of 11 sites. Four of those are complex ions, which we calculated in salts of our own choice. We haven't compared this nucleus's calculated couplings with measured ones."], "structure": {"cell": {"a": 4.157, "b": 13.226, "c": 5.821}, "sites": [["Ba", "4c", 0, 0.3702, 0.25], ["Ru", "4c", 0, 0.0871, 0.25], ["N", "4a", 0, 0, 0], ["N", "8g", 0.1493, 0.6881, 0.25]], "relaxed_in": "r²SCAN", "starting_structure": "a calculated one from the Alexandria database"}, "values": {"sites": {"Ru": {"isomer_shift_mm_per_s": -0.15, "quadrupole_coupling_mm_per_s": 0.2, "Vzz_1e21_V_per_m2": 2.59, "asymmetry": 0.7, "Vzz_axis": "along c"}}}, "ground_state": {"method": "r²SCAN", "program": "dft", "energy_above_hull_meV_per_atom": 61, "magnetic_order": "none"}, "notes_on_the_results": {"notes": ["By Löwdin's projections, Ru's d orbitals hold 6.81 electrons, and dxy + dx²−y² − (dxz + dyz)/2 − dz² is +0.19, with z along the axis of Vzz. These counts move charge from anions to cations, so they compare only between sites with like neighbours, and to about 0.03 electron. A positive imbalance makes Vzz more positive, but uneven p orbitals, which aren't counted, often outweigh it."]}, "run_times": {"this_property": ["r²SCAN single point with electric field gradients, 2 runs (10 atoms): 7 s (1,200 k-points) and 28 s (2,700 k-points) on 16 vCPUs.", "r²SCAN single point (10 atoms, 560 k-points): 27 s on 4 vCPUs (Intel Xeon).", "Together these used 11 vCPU-minutes."]}}